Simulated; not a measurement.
{"formula": "ZnGa2O4", "space_group": "Fd-3m", "property": "Seebeck coefficient against doping and temperature", "of": {"carriers": "electrons"}, "method": {"name": "Boltzmann equation at a constant relaxation time, on r²SCAN's bands with spin–orbit coupling", "program": "The DFT code and BoltzTraP2 26.3.1", "known_error": "In our only tests with gaps over 1 eV in r²SCAN, on three oxides and TiCoSb, whose gaps reach 2.2 eV, it fell short of all 14 measured coefficients, typically by a third."}, "notes": ["BoltzTraP2 interpolated the bands from 101 k-points that symmetry leaves distinct, and misses further points near the edges by about 4 meV.", "Each mass is that of one parabolic band with as many electrons and the same conductivity or Seebeck coefficient.", "While one sign of carrier conducts, the coefficient depends on how the relaxation time changes with energy, and not on its length. The second set of values has scattering in proportion to the density of states, which in doped crystals missed measurements by more, nearly always falling short, and sometimes had the wrong sign.", "The highest power factor is sought among the dopings of 10¹⁷ to 10²¹ per cm³ that give the coefficient the carriers' own sign, and leave the Fermi level within 0.5 eV of the gap.", "Doping only moves the Fermi level in the static crystal's bands, which is crude at 10²¹ per cm³. Phonon drag and polarons are left out, and whether the crystal can be so doped or so heated isn't calculated.", "The remaining notes are on the crystal's structure and ground state.", "The gap in r²SCAN is typically 20 to 30% too narrow, by our tests."], "caution": "Some of these results are doubtful; see the notes after them.", "values": {"net_doping_per_cm3": [1e+18, 1e+19, 1e+20, 1e+21], "seebeck_coefficient_microvolt_per_K": {"300 K": [-324, -144, -39, null], "600 K": [-414, -222, -75, null], "900 K": [-468, -273, -108, null]}, "seebeck_coefficient_with_scattering_by_density_of_states_microvolt_per_K": {"300 K": [-276, -107, -21, null], "600 K": [-364, -177, -45, null], "900 K": [-416, -224, -69, null]}, "conductivity_over_relaxation_time_1e18_per_ohm_m_s": {"300 K": [0.1, 1.0, 9.2, null], "600 K": [0.1, 0.99, 9.1, null], "900 K": [0.097, 0.96, 9.0, null]}, "fermi_level_above_the_conduction_band_bottom_eV": {"300 K": [-0.03, 0.05, 0.27, null], "600 K": [-0.12, 0.02, 0.27, null], "900 K": [-0.23, -0.04, 0.25, null]}, "conductivity_mass_in_electron_masses": {"300 K": [0.27, 0.28, 0.31, null], "600 K": [0.28, 0.28, 0.31, null], "900 K": [0.29, 0.29, 0.31, null]}, "seebeck_mass_in_electron_masses": {"300 K": [0.27, 0.27, 0.28, null], "600 K": [0.27, 0.27, 0.28, null], "900 K": [0.27, 0.27, 0.28, null]}, "highest_power_factor_over_relaxation_time_1e10_W_per_m_K2_s": {"300 K": 2.1, "600 K": 5.9, "900 K": 11}, "doping_at_that_power_factor_per_cm3": {"300 K": 1e+19, "600 K": 4e+19, "900 K": 7e+19}, "seebeck_coefficient_at_that_power_factor_microvolt_per_K": {"300 K": -131, "600 K": -131, "900 K": -133}, "gap_of_these_bands_eV": 3.23}, "structure": {"origin_choice": 2, "cell": {"a": 8.328}, "sites": [["Zn", "8a", 0.125, 0.125, 0.125], ["Ga", "16d", 0.5, 0.5, 0.5], ["O", "32e", 0.2616, 0.2616, 0.2616]], "relaxed_in": "r²SCAN", "starting_structure": "a calculated one from the Materials Project"}, "ground_state": {"method": "r²SCAN", "program": "dft", "energy_above_hull_meV_per_atom": 0, "magnetic_order": "none"}, "notes_on_the_results": {"notes": ["The bands have a gap of 3.23 eV, against a gap of 3.24 eV without spin–orbit coupling.", "Within 0.3 eV of their bottom, the conduction bands have minima at Γ (one valley).", "A null Seebeck coefficient at one doping is where the Fermi level would lie over 0.5 eV beyond the gap, which wasn't calculated.", "The remaining notes are on the crystal's structure and ground state.", "Learned potentials relaxed some other structures of this formula and put them higher, and DFT didn't calculate them, so one may still be lower."]}, "run_times": {"this_property": ["r²SCAN+SOC single point with band energies, 2 runs (14 atoms, 4×4×4 k-mesh): 11 s (bands at 20 k-points) and 36 s (bands at 107 k-points) on 16 vCPUs (AMD EPYC).", "r²SCAN+SOC single point with band energies (14 atoms, 4×4×4 k-mesh, bands at 10 k-points): 24 s on 4 vCPUs (AMD EPYC).", "BoltzTraP2, band interpolation and Boltzmann transport (14 atoms, 12 bands, 101 irreducible k-points): 7 s on 4 vCPUs (Intel Xeon).", "BoltzTraP2, band interpolation and search for valleys (14 atoms, 12 bands, 101 irreducible k-points): 3 s on 4 vCPUs (Intel Xeon).", "Together these used 15 vCPU-minutes."]}}